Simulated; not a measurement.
{"formula": "Fe5NiRh2", "space_group": "I4/mmm", "property": "plasma frequency and Fermi velocity", "method": {"name": "r²SCAN", "program": "The DFT code and BoltzTraP2 26.3.1", "known_error": "In our tests on 28 metals, its plasma frequencies missed the measured ones by 13% in the median and were mostly too high, most of all in the magnets Fe and FeSn, at 1.7 and 2.6 times the measured."}, "notes": ["BoltzTraP2 interpolated the bands from 1237 irreducible k-points. The sums over the Fermi surface are at 300 K, without spin–orbit coupling. The plasma frequency is Drude's, unscreened. All electrons are taken to have one mean free path λ, which isn't calculated. Correlations that make electrons heavier are left out.", "These are the figures of the magnetic order that is given, and can change much with that order.", "The remaining notes are on the crystal's structure and ground state.", "r²SCAN puts the magnetic metals Cr, Fe and Co too low in energy beside many of their compounds, so one that has been made can seem unstable, most of all where that element is among its competing phases.", "r²SCAN can give a metal moments that are too large, or that the real one lacks, and can choose the wrong order."], "caution": "The crystal's structure or ground state is in some doubt; see the notes after the results.", "structure": {"cell": {"a": 4.145, "c": 11.661}, "sites": [["Fe", "2a", 0, 0, 0], ["Fe", "8g", 0, 0.5, 0.1191], ["Ni", "2b", 0, 0, 0.5], ["Rh", "4e", 0, 0, 0.2514]], "relaxed_in": "r²SCAN", "starting_structure": "a calculated one from the Alexandria database"}, "values": {"plasma_frequency_eV": 4.79, "rms_fermi_velocity_1e5_m_per_s": 4.02, "resistivity_times_mean_free_path_1e-16_ohm_m2": 13.2, "lowest_plasma_frequency_eV": 4.73, "highest_plasma_frequency_eV": 4.9, "resistivity_times_mean_free_path_along_best_axis_1e-16_ohm_m2": 12.6, "resistivity_times_mean_free_path_along_worst_axis_1e-16_ohm_m2": 14.6, "spin_polarisation_of_current_percent": 73}, "ground_state": {"method": "r²SCAN", "program": "dft", "energy_above_hull_meV_per_atom": 39, "magnetic_order": "ferromagnetic"}, "notes_on_the_results": {"notes": ["The plasma frequency is 4.73 eV in the ab plane and 4.90 along c, with a root mean square of 4.79.", "The resistivity times λ is 12.6 × 10⁻¹⁶ Ω m² in the ab plane and 14.6 along c, with a harmonic mean of 13.2.", "The mean plasma frequency is 4.46 eV for the majority spin and 1.75 eV for the minority spin, which add in squares. In these sums the two spins have 0.13 and 0.55 states per eV and atom, with root-mean-square velocities of 8.66 and 1.63 × 10⁵ m/s. With one relaxation time, the current's spin polarisation is 73%, in favour of the majority spin.", "The remaining notes are on the crystal's structure and ground state.", "The ground state leaves out spin–orbit coupling, which is strong on Rh, and can change or remove the moments, and with them the order and any gap."]}, "run_times": {"this_property": ["r²SCAN single point with band energies, 10 runs (8 atoms, 864 k-points, spin-polarised): from 14 s (bands at 87 k-points) to 28 s (bands at 262 k-points) on 16 vCPUs (AMD EPYC), summing to 3.7 min.", "BoltzTraP2, band interpolation and Boltzmann transport, 4 runs (8 atoms, 15 bands): from 27 s (87 irreducible k-points) to 42 s (1,237 irreducible k-points) on 4 vCPUs (AMD EPYC), summing to 2.2 min.", "Together these used 68 vCPU-minutes."]}}